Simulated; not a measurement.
{"formula": "V2CrCo3Ga2", "space_group": "Pn-3m", "property": "Bader charges", "method": {"name": "r²SCAN, with Bader's analysis of the density", "program": "our DFT code", "known_error": "In our tests on over 100 crystals, our DFT code's and VASP's mean charges of an element differed by 0.01 e in the median, and by about 0.3 e at most, in perchlorates, where our DFT code's match a calculation with all the electrons."}, "notes": ["A Bader charge is not an oxidation state: in a salt it's usually smaller, and in an alloy it also counts how the atoms share the space.", "Our own script averages the atoms' charges, and gives any maximum of the density on a bond between two like atoms of a non-metal or metalloid to those atoms.", "Electrons between the atoms, as in an electride, count as an atom's unless the density has a maximum there.", "The remaining notes are on the crystal's structure and ground state.", "r²SCAN puts the magnetic metals Cr, Fe and Co too low in energy beside many of their compounds, so one that has been made can seem unstable, most of all where that element is among its competing phases.", "r²SCAN can give a metal moments that are too large, or that the real one lacks, and can choose the wrong order."], "structure": {"origin_choice": 2, "cell": {"a": 5.756}, "sites": [["V", "4b", 0, 0, 0], ["Cr", "2a", 0.25, 0.25, 0.25], ["Co", "6d", 0.25, 0.75, 0.75], ["Ga", "4c", 0.5, 0.5, 0.5]], "relaxed_in": "r²SCAN", "starting_structure": "a calculated one, made by putting other elements into a structure from the Materials Project or the Crystallography Open Database and relaxing it with the learned potential PET-OMat"}, "values": {"mean_charges_e": {"V": 0.93, "Cr": 0.22, "Co": -0.61, "Ga": -0.13}, "mean_basin_volumes_Å3": {"V": 9.9, "Cr": 11.3, "Co": 12.9, "Ga": 12.7}}, "ground_state": {"method": "r²SCAN", "program": "our DFT code", "energy_above_hull_meV_per_atom": 25, "magnetic_order": "ferrimagnetic"}, "run_times": {"this_property": ["Our DFT code, r²SCAN single point with Bader charges (16 atoms, 500 k-points, spin-polarised): 35 s on 16 vCPUs (AMD EPYC)."]}}